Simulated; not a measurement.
{"material": "A free film of monoclinic (P2₁/c) ZrO2 with (011) faces, 8 layers of cations thick, at its crystal's own lattice, with 2 × (O replaced by 2 F) on each face of the cell", "series": ["A free film of monoclinic (P2₁/c) ZrO2 with (011) faces, 8 layers of cations thick, at its crystal's own lattice, with both faces ended alike. What changes is the ending.", "A free film of a compound in the phase monoclinic (P2₁/c) with (011) faces, 8 layers of cations thick, at its crystal's own lattice, with 2 × (O replaced by 2 F) on each face of the cell. What changes is the compound.", "A free film of monoclinic (P2₁/c) ZrO2 with (011) faces, 8 layers of cations thick, at its crystal's own lattice, with n × (O replaced by 2 F) on each face of the cell. What changes is the number n.", "A free film of ZrO2 with faces that come from the fluorite cube's {110}, 8 layers of cations thick, at its crystal's own lattice, with 2 × (O replaced by 2 F) on each face of the cell. What changes is the phase and its face."], "method": "Plane-wave PAW DFT in VASP 6.6.1, with static nuclei and a 600 eV cutoff, on a neutral periodic film of Zr16O28F8 with 14 Å of vacuum and a dipole correction. It was cut from the crystal's r²SCAN+rVV10 structure (indexed on a cell of 5.130, 5.234 and 5.291 Å at 90.0°, 99.1° and 90.0°), with a face of 5.130 × 7.442 Å at 83.5°. Energies are on a 3×1 k-mesh that is shifted off Γ. Levels are on a 2×2 one with Γ, which can miss a band's edge, and so are HSE06's energies, as differences from r²SCAN+rVV10's. One-shot HSE06 is HSE06's energy and levels on r²SCAN+rVV10's orbitals, without self-consistency. There is no vibrational energy, substrate or electrode. The learned potential PET-MAD, with an electrostatic term of ours, relaxed 519 arrangements of a face on 1 cut of the crystal, with the inside held, and then 39 whole films. With its steps, r²SCAN+rVV10 relaxed 2 structures, and this is the lowest that keeps the phase. The others ended +0.18 eV from it. No larger cell was searched, and no other phase unless the film fell into it. Every atom was free, with no symmetry. The other functionals' values are single points on that structure and on its crystal's. By our own marks, a film keeps its phase if at most a twentieth of its middle layers' bonds break, as few are new, and as vectors they lie within 0.42 Å of the crystal's on average. A bond that moves by over 1.2 Å counts as broken.", "known_errors": ["We have no measured energy for this sort of ending.", "The crystals' ionisation energies in HSE06, one-shot or self-consistent, against 9 from photoemission on oxides and GaN: 7% off on average (our mark is 10%), and 3 are too large in size; the changes between them are 71% off (mark 50%), and 24 of 27 go the right way. This missed our marks.", "A search with twice the effort, from another seed, found a lower form, by over 0.02 J/m², in 3 of 34 films with an ending or moved ions that keep their phase. The largest gain was 0.09 J/m², or 8% of their mean surface energy.", "The records give the forms so found, but a film with no such start may have missed as much.", "In PBEsol, Quantum ESPRESSO's energies for each area differ from VASP's by 1.1% on average, in 82 of our bare films.", "On average over the 319 of our bare ZrO2 films that had both, one-shot HSE06 differs from self-consistent HSE06 by 0.2% in the energy for each area, +0.05 eV (+0.6%) in the ionisation energy and +0.12 eV (+2.4%) in the gap."], "thickness_at_the_crystal's_density_nm": 1.48, "r²SCAN+rVV10_phase": "Of the 78 bonds that its middle has as cut, it has broken 0, and it has made 0 new. As vectors they lie 0.09 Å from the crystal's. The coordination there is 6.6. So it keeps its phase.", "energies": {"about": "The film's energy over that of its crystal and the gases, for the area of its two faces, so it's their mean. The cell takes up 8 HF and gives off 4 H2O, as free molecules at 0 K.", "surface_energy_J_per_m2": {"r²SCAN+rVV10": -0.377, "r²SCAN": -0.557, "PBEsol": -0.455, "LDA": -0.43, "one-shot HSE06": -0.539}, "the_compound's_usual_phase": "monoclinic (P2₁/c)", "the_film's_energy_over_that_phase's_crystal_and_the_gases_meV_per_cation": {"r²SCAN+rVV10": -111.6, "r²SCAN": -164.9, "PBEsol": -134.6, "LDA": -127.4, "one-shot HSE06": -159.6}, "coverage": "5.27 × (O replaced by 2 F) per nm²", "energy_of_the_change_from_the_bare_film_eV": {"for": "each (O replaced by 2 F)", "r²SCAN+rVV10": -2.579, "r²SCAN": -2.541, "PBEsol": -2.302, "LDA": -2.509, "one-shot HSE06": -2.398, "methods_agree_on_the_sign": "yes"}}, "r²SCAN+rVV10_stress": {"about": "The film's stress beyond its crystal's, as the mean of its two faces. It's positive where a face would shrink, and x is along the cell's first axis.", "surface_stress_N_per_m": {"xx": -1.11, "yy": 0.26, "xy": 0.69}}, "levels_eV": {"the_top's_vacuum_over_the_bottom's": {"r²SCAN+rVV10": -0.01, "r²SCAN": -0.01, "PBEsol": -0.01, "LDA": -0.01}, "about_the_edges": "Against the vacuum beside each face. The film's own edges are its last filled and first empty levels, wherever in the film they lie. The crystal's edges are those of the bulk, placed by the mean potential at the middle layers' cations, so they leave out surface states and confinement.", "the_film's_own_edges": {"r²SCAN+rVV10": {"top": {"ionisation_energy": 9.61, "electron_affinity": 5.3}, "bottom": {"ionisation_energy": 9.62, "electron_affinity": 5.31}, "gap": 4.31}, "one-shot HSE06": {"top": {"ionisation_energy": 10.35, "electron_affinity": 4.86}, "bottom": {"ionisation_energy": 10.35, "electron_affinity": 4.87}, "gap": 5.49}}, "the_crystal's_edges": {"r²SCAN+rVV10": {"top": {"ionisation_energy": 9.57, "electron_affinity": 5.42}, "bottom": {"ionisation_energy": 9.57, "electron_affinity": 5.43}, "gap": 4.15}, "one-shot HSE06": {"top": {"ionisation_energy": 10.3, "electron_affinity": 4.99}, "bottom": {"ionisation_energy": 10.3, "electron_affinity": 4.99}, "gap": 5.31}}, "change_in_the_crystal's_ionisation_energy_from_the_bare_film_as_the_faces'_mean": {"r²SCAN+rVV10": 3.28, "one-shot HSE06": 3.28, "methods_agree_on_the_sign": "yes"}}, "r²SCAN+rVV10_structure": {"about": "Coordinations are Hoppe's effective ones, with their weighted bond lengths. An anion's charge is Bader's, with its hydrogens'. A face's anions are those down to 1.2 Å under its outer layer of cations.", "space_group_within_0.05_A": "P-1", "its_cut_leaves_two_like_faces": true, "the_crystal": {"coordination": 6.7, "bond_A": 2.143, "bader_charge_e": 2.67, "anions": ["4 O on 3 cations at 2.10 Å, -1.31 e", "4 O on 4 cations at 2.21 Å, -1.36 e"]}, "layers_of_cations_from_the_top": {"coordination": [5.6, 6.7, 6.6, 6.7, 6.7, 6.6, 6.7, 5.6], "bond_A": [2.066, 2.129, 2.138, 2.139, 2.139, 2.138, 2.129, 2.066], "bader_charge_e": [2.73, 2.69, 2.67, 2.67, 2.67, 2.67, 2.69, 2.73]}, "spacings_between_them_A": [1.595, 2.122, 1.585, 2.136, 1.585, 2.122, 1.594], "their_changes_from_the_crystal's_percent": [2.8, -1.1, 2.1, -0.5, 2.1, -1.1, 2.8], "each_face's_anions_and_any_foreign_ones_inside": {"top": ["2 F on 1 cation at 1.89 Å, -0.66 e", "1 F on 2 cations at 2.11 Å, -0.75 e", "1 F on 3 cations at 2.27 Å, -0.79 e", "3 O on 3 cations at 2.09 Å, -1.31 e"], "bottom": ["2 F on 1 cation at 1.89 Å, -0.66 e", "1 F on 2 cations at 2.11 Å, -0.75 e", "1 F on 3 cations at 2.27 Å, -0.79 e", "3 O on 3 cations at 2.09 Å, -1.31 e"]}, "cell_A": [[5.13, 0.0, 0.0], [0.84, 7.395, 0.0], [0.0, 0.0, 30.6]], "fractional_positions": {"F": "0.5255 0.9207 0.7711; 0.6672 0.3598 0.7668; 0.2444 0.5056 0.7199; 0.8821 0.1038 0.7142; 0.0482 0.4113 0.2858; 0.6855 0.0095 0.2801; 0.2628 0.1553 0.2333; 0.4030 0.5950 0.2289", "Zr": "0.5942 0.9040 0.7106; 0.6144 0.3791 0.7057; 0.0700 0.6268 0.6614; 0.0998 0.0881 0.6507; 0.6734 0.4186 0.5926; 0.6911 0.8779 0.5808; 0.1607 0.1326 0.5397; 0.1697 0.5895 0.5301; 0.7607 0.9254 0.4699; 0.7697 0.3822 0.4603; 0.2390 0.6371 0.4192; 0.2570 0.0962 0.4074; 0.8304 0.4270 0.3494; 0.8602 0.8883 0.3386; 0.3156 0.1363 0.2943; 0.3361 0.6112 0.2895", "O": "0.7568 0.6400 0.7049; 0.4155 0.1586 0.6867; 0.2668 0.8396 0.6818; 0.9141 0.3564 0.6552; 0.8238 0.8898 0.6468; 0.4278 0.4879 0.6430; 0.3361 0.0134 0.5999; 0.9490 0.6186 0.5951; 0.8588 0.1457 0.5887; 0.4894 0.6663 0.5633; 0.3586 0.3429 0.5582; 0.9966 0.8654 0.5324; 0.8962 0.3899 0.5266; 0.5200 0.9972 0.5215; 0.4103 0.5176 0.4786; 0.0341 0.1249 0.4734; 0.9336 0.6495 0.4676; 0.5717 0.1719 0.4419; 0.4410 0.8485 0.4367; 0.0715 0.3692 0.4114; 0.9813 0.8963 0.4049; 0.5941 0.5014 0.4001; 0.5025 0.0273 0.3571; 0.1065 0.6252 0.3533; 0.0161 0.1587 0.3449; 0.6636 0.6754 0.3182; 0.5150 0.3565 0.3133; 0.1733 0.8752 0.2952"}}, "run_times": ["a crystal's r²SCAN+rVV10 relaxation in VASP, with steps from PET-MAD (12 atoms): 274 s on 16 vCPUs (AMD EPYC).", "a search of the faces with the learned potential PET-MAD, 5 runs (48 to 52 atoms): 86 to 388 s each on 16 vCPUs (AMD EPYC, Intel Xeon).", "a film's r²SCAN+rVV10 relaxation in VASP, with steps from PET-MAD, 3 runs (48 to 52 atoms): 653 to 1,516 s each on 16 vCPUs (AMD EPYC, Intel Xeon).", "relaxations with the learned potential PET-MAD, 3 runs (48 to 52 atoms): 28 to 54 s each on 8 vCPUs (AMD EPYC, Intel Xeon).", "a film's single points in VASP, in r²SCAN+rVV10, r²SCAN, PBEsol and the LDA, with Bader's charges by critic2, 2 runs (48 to 52 atoms): 1,017 to 1,089 s each on 16 vCPUs (AMD EPYC).", "a film's one-shot HSE06 single point in VASP, after one in r²SCAN+rVV10, 2 runs (48 to 52 atoms): 877 to 981 s each on 16 vCPUs (AMD EPYC).", "a crystal's single points in VASP, in r²SCAN+rVV10, r²SCAN, PBEsol and the LDA, with Bader's charges by critic2 (12 atoms): 224 s on 8 vCPUs (AMD EPYC).", "a crystal's one-shot HSE06 single point in VASP, after one in r²SCAN+rVV10, 2 runs (12 atoms): 176 to 197 s each on 8 vCPUs (AMD EPYC).", "a crystal's single points in VASP, in r²SCAN+rVV10, r²SCAN, PBEsol and the LDA, with Bader's charges by critic2 (12 atoms): 179 s on 16 vCPUs (AMD EPYC).", "a film's HSE06 single point in VASP, after one in r²SCAN+rVV10 (48 atoms): 4,345 s on 32 vCPUs (AMD EPYC).", "a crystal's HSE06 single point in VASP, after one in r²SCAN+rVV10 (12 atoms): 1,175 s on 32 vCPUs (AMD EPYC).", "a molecule's r²SCAN+rVV10 relaxation in VASP, and its single points in the other functionals, 2 runs (2 to 3 atoms): 457 to 496 s each on 16 vCPUs (AMD EPYC)."]}